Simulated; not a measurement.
{"formula": "AgUVO6", "space_group": "P2_1/c", "property": "Bader charges", "method": {"name": "r²SCAN, with Bader's analysis of the density", "program": "our DFT code", "known_error": "In our tests on over 100 crystals, our DFT code's and VASP's mean charges of an element differed by 0.01 e in the median, and by about 0.3 e at most, in perchlorates, where our DFT code's match a calculation with all the electrons."}, "notes": ["Sites are numbered by element in the order of the structure's list, and are given only where an element's atoms differ by 0.05 e or more.", "A Bader charge is not an oxidation state: in a salt it's usually smaller, and in an alloy it also counts how the atoms share the space.", "Our own script averages the atoms' charges, and gives any maximum of the density on a bond between two like atoms of a non-metal or metalloid to those atoms.", "The values leave out spin–orbit coupling.", "The remaining notes are on the crystal's structure and ground state.", "Where empty 5f levels set the gap, that in r²SCAN can be far narrower than a hybrid functional's, and we haven't tested it against measurement.", "With spin–orbit coupling a gap in r²SCAN is usually too narrow, so it needn't be nearer the real one than the gap without."], "caution": "The crystal's structure or ground state is in some doubt; see the notes after the results.", "structure": {"cell": {"a": 6.083, "b": 8.304, "c": 10.442, "beta": 95.39}, "sites": [["Ag", "4e", 0.0228, 0.2161, 0.3206], ["U", "4e", 0.4885, 0.0197, 0.1839], ["V", "4e", 0.3686, 0.6494, 0.9617], ["O", "4e", 0.1166, 0.6398, 0.9964], ["O", "4e", 0.2053, 0.0869, 0.1557], ["O", "4e", 0.2274, 0.0491, 0.7832], ["O", "4e", 0.3745, 0.71, 0.7924], ["O", "4e", 0.4501, 0.0615, 0.3989], ["O", "4e", 0.4539, 0.6525, 0.5089]], "relaxed_in": "r²SCAN", "starting_structure": "a measured one from the Crystallography Open Database"}, "values": {"mean_charges_e": {"Ag": 0.8, "U": 3.05, "V": 2.28, "O": -1.02}, "charges_of_unlike_sites_e": {"O1": -0.83, "O2": -0.93, "O3": -0.95, "O4": -1.15, "O5": -1.16, "O6": -1.11}, "mean_basin_volumes_Å3": {"Ag": 20.6, "U": 14.1, "V": 7.1, "O": 14.8}}, "ground_state": {"method": "r²SCAN", "program": "our DFT code", "energy_above_hull_meV_per_atom": 0, "magnetic_order": "none"}, "notes_on_the_results": {"notes": ["The remaining notes are on the crystal's structure and ground state.", "The ground state's band edges weren't searched for again with spin–orbit coupling, so its gap with that may be too wide."]}, "run_times": {"this_property": ["Our DFT code, r²SCAN single point with Bader charges (36 atoms, 72 k-points): 31 s on 16 vCPUs (AMD EPYC)."]}}